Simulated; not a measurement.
{"material": "amorphous SiO₂/largely crystalline HfO₂ with an oxide layer of 75% La and 25% Al", "family": "dipole layers between amorphous silica and largely crystalline hafnia", "design": {"dopant": "La", "codopant": "Al", "share": 25}, "added_cations_1e14_per_cm2": {"Al": 1.81, "La": 5.44}, "method": "Learned potentials made this structure. NEP89 quenched the two films, and PET-MAD relaxed them, and then, with every mass set to 25 u, melted the middle of the stack at 5000 K, held it at 3200 K for 4.5 ps, cooled it to 1400 K in 9 ps and then to 100 K, and relaxed it. r²SCAN at 500 eV (PAW, Γ point, dipole correction) then relaxed it for up to 12 steps, towards 0.12 eV/Å. Atoms tagged 0 stayed where the potentials put them, and those tagged 2 moved as one body. The undoped stacks' and crystalline oxides' values were calculated beforehand in the DFT code, with the same PAW files. A threshold shift is the vacuum step of a blank, which is the same stack with a layer of HfO₂, less this stack's.", "check_against_measurements": "This method missed its check: for six elements, differences between mean shifts were 0.32 V off, where 0.25 was allowed and predicting no change gives 0.44. That supports a large change's direction, and not its size. The other quantities are unchecked. Measured with Al alone, in other stacks: +40 mV for each 10¹⁴/cm² (Suarez-Segovia et al., IEEE Electron Device Letters), and +0.12 V for 0.56 nm of its oxide (Zheng et al., IEEE Transactions on Electron Devices, 2022).", "limits": "There is no silicon channel, gate metal or fixed charge, and the layer was put at the interface by hand. The potentials have no explicit long-range electrostatics. PET-MAD's energies favour large dipoles more than r²SCAN's do, so it probably exaggerates differences between layers. The slab's free faces can set its gap. The melt's height is fixed by an assumed volume for each oxide, which the added thickness mostly repeats.", "note": "This is one small glass. Its step scatters from glass to glass by 0.6 to 1.2 V, depending on the layer, so only the mean of many is a prediction. A state's shares are as the DFT code divides it among the atoms, and another division would give other shares.", "zero_of_the_shifts": "The blank only adds HfO₂ to HfO₂, which should shift nothing, yet its vacuum step lies 0.26 ± 0.05 V from that of the stack with no layer, for an unknown cause. So the zero of these shifts is unsure by about that much, and those from the blank were mostly more negative than the measured ones.", "threshold_shift_of_all_cells_V": {"mean": -0.486, "standard_error": 0.073, "cells": 128, "mean_from_the_stack_with_no_layer": -0.221}, "r2SCAN": {"vacuum_step_hafnia_less_silica_eV": -1.118, "slab_gap_eV": 4.261, "highest_filled_state_shares": {"O": 0.94, "Si": 0.0, "Hf": 0.02, "La": 0.03, "Al": 0.0}, "lowest_empty_state_shares": {"O": 0.39, "Si": 0.01, "Hf": 0.22, "La": 0.38, "Al": 0.0}, "threshold_shift_V": -0.466, "largest_force_left_eV_per_angstrom": 0.048, "dopants": {"Al": {"effective_coordination_number": 3.97, "oxygen_bond_angstrom": 1.785, "share_of_its_oxygens_on_Si": 0.5, "share_of_its_oxygens_on_Hf": 0.5}, "La": {"effective_coordination_number": 5.13, "oxygen_bond_angstrom": 2.4, "share_of_its_oxygens_on_Si": 0.42, "share_of_its_oxygens_on_Hf": 0.54}}, "Si_O_Si_bridges": 43, "oxygens_on_one_Si": 10, "O_O_bonds": 0}, "structure_from_the_learned_potentials": {"cell_angstrom": [10.5, 10.5, 29.0], "elements": "O O Si O O O O Si O O O Si O O O Si O Si Si O O O O O O O Si O Si Si O O O Si O O Si O Si O Si O O O O Si O O Si O Si O O O O Si O O Si O O Si Si O O Si Si O Si Si O O O Hf O Hf O Hf Hf Hf Hf Hf O O O O O Hf O O O O O O O Hf O Hf O Hf O Hf O O Hf O Hf O Hf O O O Hf O O O O Hf O O O O O Hf O Hf Hf O O O Hf O Hf O O O O Hf O Hf O O O O O La O La Al La O O O O O Al O O La O La O La O", "tags": "01110110011110011111010011011001010100000110011000001100011110110000110111122212122222121112121122212221112212111122212212121121121111112222212111111111111111111111", "positions_angstrom": [[8.967, 6.445, 8.222], [10.496, 1.534, 12.698], [1.593, 4.652, 11.85], [5.141, 6.745, 9.778], [9.405, 0.626, 8.109], [9.732, 6.677, 15.208], [9.301, 4.916, 10.377], [9.169, 3.607, 6.354], [5.308, 5.463, 5.395], [3.373, 4.002, 16.346], [8.083, 0.722, 13.185], [8.721, 7.118, 14.028], [3.734, 7.843, 12.065], [7.286, 8.563, 7.986], [1.901, 3.538, 7.636], [1.936, 10.134, 10.843], [8.761, 0.907, 10.669], [2.057, 4.384, 9.01], [9.65, 0.053, 9.596], [2.782, 9.393, 9.668], [4.008, 9.13, 7.475], [3.654, 4.71, 9.196], [6.119, 5.39, 7.827], [0.86, 5.498, 8.896], [5.197, 10.02, 11.486], [8.432, 3.194, 12.21], [3.455, 10.267, 8.471], [8.709, 6.034, 12.794], [5.064, 8.694, 12.399], [6.698, 5.622, 6.276], [3.082, 10.198, 5.313], [0.646, 0.267, 10.153], [2.336, 0.606, 7.647], [8.995, 1.623, 12.137], [7.866, 4.524, 5.928], [2.626, 4.111, 12.958], [9.377, 0.523, 6.482], [7.292, 7.122, 5.92], [1.704, 3.716, 6.033], [3.676, 7.601, 5.18], [1.979, 0.696, 6.052], [1.524, 9.034, 12.018], [6.212, 7.628, 12.095], [3.804, 6.419, 7.36], [4.608, 0.813, 8.993], [6.409, 6.632, 10.828], [5.301, 2.152, 11.157], [8.884, 2.026, 6.029], [8.414, 7.812, 8.897], [9.402, 3.874, 7.939], [4.685, 5.792, 8.551], [0.396, 0.261, 5.904], [1.734, 3.758, 10.485], [1.764, 6.245, 11.506], [2.661, 4.949, 5.47], [9.754, 5.168, 8.844], [0.123, 4.007, 5.671], [0.149, 4.418, 12.567], [8.602, 10.203, 14.315], [6.571, 5.131, 11.311], [7.732, 7.278, 10.22], [7.172, 8.71, 6.352], [9.118, 4.674, 11.962], [2.982, 0.81, 11.283], [8.358, 9.813, 5.983], [4.127, 9.036, 5.859], [3.829, 6.07, 5.777], [2.122, 2.226, 5.476], [2.203, 7.53, 12.391], [4.57, 0.844, 10.715], [5.762, 9.239, 5.686], [9.464, 8.937, 9.422], [0.132, 1.668, 19.678], [7.22, 3.285, 18.245], [2.024, 2.08, 18.107], [3.793, 9.409, 22.286], [0.292, 5.528, 23.766], [2.04, 1.573, 23.389], [3.844, 8.501, 17.893], [7.288, 4.165, 22.296], [5.657, 5.815, 19.762], [2.041, 6.825, 23.394], [9.031, 5.576, 21.814], [7.293, 7.973, 23.82], [9.029, 0.325, 21.802], [0.291, 7.971, 23.816], [3.777, 9.65, 20.108], [0.291, 4.162, 22.291], [7.29, 9.724, 20.184], [0.463, 7.026, 20.122], [7.237, 4.187, 16.347], [5.544, 8.295, 22.005], [7.145, 1.635, 19.471], [2.04, 5.574, 21.81], [7.343, 6.749, 19.305], [0.395, 8.444, 18.638], [7.288, 2.72, 23.818], [7.29, 9.411, 22.286], [9.037, 3.049, 22.002], [9.219, 5.837, 19.745], [9.04, 8.295, 22.002], [0.29, 9.41, 22.287], [7.285, 0.278, 23.76], [0.256, 4.411, 20.136], [5.297, 4.055, 15.773], [0.221, 9.704, 20.208], [9.036, 1.574, 23.388], [5.539, 3.048, 22.004], [2.083, 0.646, 19.637], [5.542, 5.577, 21.812], [1.883, 4.64, 18.257], [5.022, 5.653, 14.55], [0.252, 3.218, 18.288], [5.359, 2.359, 17.306], [3.792, 0.275, 23.759], [2.042, 3.046, 21.999], [0.291, 2.718, 23.811], [8.916, 0.486, 19.681], [5.538, 0.326, 21.8], [3.791, 7.97, 23.816], [3.95, 1.7, 19.664], [2.041, 8.296, 22.002], [7.206, 4.306, 20.148], [5.542, 6.824, 23.398], [5.176, 10.043, 17.864], [3.673, 3.289, 18.325], [5.539, 1.571, 23.389], [4.007, 6.975, 19.415], [3.738, 4.457, 20.125], [0.283, 0.278, 23.758], [5.522, 0.328, 19.675], [3.332, 9.059, 16.05], [2.188, 5.946, 19.716], [1.948, 9.769, 18.194], [5.319, 7.439, 16.734], [8.893, 1.884, 17.648], [7.288, 5.528, 23.776], [9.04, 6.826, 23.398], [3.788, 2.718, 23.818], [3.791, 4.162, 22.293], [2.038, 0.323, 21.806], [9.679, 6.967, 18.014], [3.791, 5.528, 23.768], [1.964, 7.243, 17.889], [5.491, 4.668, 18.147], [7.782, 6.438, 16.886], [0.451, 3.646, 16.236], [4.926, 0.473, 15.588], [8.908, 0.415, 16.7], [1.556, 9.46, 14.83], [9.356, 9.806, 17.984], [1.903, 7.279, 13.948], [9.932, 0.256, 15.219], [5.3, 2.658, 14.424], [7.579, 10.32, 15.614], [5.47, 7.325, 14.958], [8.986, 4.437, 18.278], [9.016, 8.742, 13.698], [5.035, 3.916, 12.427], [7.244, 7.189, 14.716], [1.287, 2.528, 14.294], [2.725, 0.835, 14.655], [1.509, 5.671, 16.044], [5.134, 8.876, 14.023]]}, "structure_after_r2SCAN": {"cell_angstrom": [10.5, 10.5, 29.0], "elements": "O O Si O O O O Si O O O Si O O O Si O Si Si O O O O O O O Si O Si Si O O O Si O O Si O Si O Si O O O O Si O O Si O Si O O O O Si O O Si O O Si Si O O Si Si O Si Si O O O Hf O Hf O Hf Hf Hf Hf Hf O O O O O Hf O O O O O O O Hf O Hf O Hf O Hf O O Hf O Hf O Hf O O O Hf O O O O Hf O O O O O Hf O Hf Hf O O O Hf O Hf O O O O Hf O Hf O O O O O La O La Al La O O O O O Al O O La O La O La O", "tags": "01110110011110011111010011011001010100000110011000001100011110110000110111122212122222121112121122212221112212111122212212121121121111112222212111111111111111111111", "positions_angstrom": [[8.967, 6.445, 8.222], [10.372, 1.489, 12.724], [1.473, 4.634, 11.811], [5.136, 6.78, 9.741], [9.405, 0.626, 8.109], [9.516, 6.702, 15.135], [9.268, 4.906, 10.356], [9.169, 3.607, 6.354], [5.308, 5.463, 5.395], [3.005, 3.902, 16.189], [7.91, 0.704, 13.091], [8.49, 7.095, 13.95], [3.627, 7.712, 11.974], [7.286, 8.563, 7.986], [1.901, 3.538, 7.636], [1.913, 10.135, 10.814], [8.715, 0.874, 10.636], [2.044, 4.378, 9.01], [9.64, 0.044, 9.587], [2.751, 9.387, 9.642], [4.008, 9.13, 7.475], [3.643, 4.718, 9.216], [6.119, 5.39, 7.827], [0.86, 5.498, 8.896], [5.134, 9.897, 11.402], [8.334, 3.154, 12.146], [3.455, 10.267, 8.471], [8.553, 5.982, 12.752], [4.943, 8.586, 12.321], [6.698, 5.622, 6.276], [3.082, 10.198, 5.313], [0.63, 0.297, 10.145], [2.336, 0.606, 7.647], [8.896, 1.588, 12.107], [7.866, 4.524, 5.928], [2.52, 4.12, 12.911], [9.377, 0.523, 6.482], [7.292, 7.122, 5.92], [1.704, 3.716, 6.033], [3.676, 7.601, 5.18], [1.979, 0.696, 6.052], [1.468, 9.02, 11.963], [6.124, 7.538, 12.083], [3.804, 6.419, 7.36], [4.608, 0.813, 8.993], [6.398, 6.605, 10.786], [5.343, 2.049, 11.204], [8.884, 2.026, 6.029], [8.414, 7.812, 8.897], [9.402, 3.874, 7.939], [4.685, 5.792, 8.551], [0.396, 0.261, 5.904], [1.675, 3.722, 10.459], [1.599, 6.221, 11.434], [2.661, 4.949, 5.47], [9.754, 5.168, 8.844], [0.123, 4.007, 5.671], [0.035, 4.39, 12.54], [8.349, 10.148, 14.211], [6.536, 5.08, 11.2], [7.719, 7.299, 10.228], [7.172, 8.71, 6.352], [9.0, 4.637, 11.922], [2.981, 0.785, 11.269], [8.358, 9.813, 5.983], [4.127, 9.036, 5.859], [3.829, 6.07, 5.777], [2.122, 2.226, 5.476], [2.08, 7.489, 12.322], [4.573, 0.784, 10.706], [5.762, 9.239, 5.686], [9.48, 8.924, 9.412], [-0.229, 1.575, 19.55], [6.86, 3.182, 18.139], [1.659, 1.996, 17.975], [3.427, 9.316, 22.16], [-0.074, 5.434, 23.64], [1.674, 1.479, 23.263], [3.544, 8.406, 17.773], [6.923, 4.072, 22.17], [5.308, 5.702, 19.636], [1.676, 6.731, 23.268], [8.665, 5.482, 21.688], [6.927, 7.879, 23.695], [8.663, 0.231, 21.677], [-0.075, 7.877, 23.691], [3.416, 9.561, 19.978], [-0.075, 4.068, 22.165], [6.931, 9.627, 20.062], [0.126, 6.954, 20.015], [6.902, 4.077, 16.241], [5.178, 8.201, 21.879], [6.783, 1.528, 19.347], [1.674, 5.481, 21.685], [7.011, 6.626, 19.208], [0.053, 8.363, 18.517], [6.922, 2.626, 23.693], [6.924, 9.318, 22.16], [8.672, 2.955, 21.876], [8.902, 5.765, 19.635], [8.674, 8.201, 21.876], [-0.076, 9.316, 22.162], [6.919, 0.184, 23.634], [-0.091, 4.33, 20.018], [4.958, 3.979, 15.669], [-0.131, 9.614, 20.083], [8.671, 1.481, 23.262], [5.173, 2.955, 21.879], [1.717, 0.556, 19.5], [5.176, 5.483, 21.686], [1.536, 4.558, 18.15], [4.822, 5.579, 14.439], [-0.107, 3.14, 18.17], [4.998, 2.273, 17.187], [3.426, 0.182, 23.633], [1.676, 2.952, 21.874], [-0.075, 2.625, 23.686], [8.553, 0.387, 19.56], [5.172, 0.232, 21.675], [3.425, 7.876, 23.69], [3.584, 1.61, 19.524], [1.675, 8.202, 21.876], [6.788, 4.175, 20.025], [5.176, 6.73, 23.273], [4.86, 9.948, 17.751], [3.308, 3.199, 18.194], [5.173, 1.477, 23.263], [3.673, 6.881, 19.299], [3.387, 4.366, 19.999], [-0.083, 0.184, 23.633], [5.163, 0.243, 19.561], [3.053, 8.946, 15.939], [1.853, 5.865, 19.601], [1.587, 9.697, 18.045], [5.034, 7.336, 16.642], [8.534, 1.784, 17.542], [6.922, 5.435, 23.65], [8.674, 6.732, 23.272], [3.422, 2.624, 23.692], [3.425, 4.068, 22.167], [1.672, 0.229, 21.68], [9.38, 6.846, 17.892], [3.425, 5.434, 23.642], [1.638, 7.169, 17.781], [5.124, 4.587, 17.999], [7.472, 6.301, 16.788], [0.093, 3.606, 16.141], [4.655, 0.39, 15.477], [8.579, 0.32, 16.594], [1.269, 9.405, 14.742], [8.999, 9.699, 17.872], [1.72, 7.238, 13.864], [9.651, 0.142, 15.167], [5.001, 2.598, 14.314], [7.276, 10.252, 15.468], [5.226, 7.253, 14.872], [8.617, 4.344, 18.194], [8.759, 8.699, 13.567], [4.925, 3.889, 12.314], [7.015, 7.137, 14.64], [1.188, 2.554, 14.286], [2.479, 0.756, 14.609], [1.14, 5.654, 15.962], [4.923, 8.797, 13.94]]}, "run_times": ["melt and quench of 2 cells with the learned potential PET-MAD, 64 runs (164 atoms): 2,437 to 4,564 s each on 4 vCPUs (AMD EPYC, Intel Xeon).", "r²SCAN relaxation, 128 runs (164 atoms): 139 to 1,220 s each on 16 vCPUs (AMD EPYC, Intel Xeon).", "HSE06 single point, 4 runs (164 atoms): 522 to 1,167 s each on 16 vCPUs (AMD EPYC, Intel Xeon)."]}